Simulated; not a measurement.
{"material": "amorphous SiO₂/largely crystalline HfO₂ with an oxide layer of 50% Ga and 50% Gd", "family": "dipole layers between amorphous silica and largely crystalline hafnia", "design": {"dopant": "Ga", "codopant": "Gd", "share": 50}, "added_cations_1e14_per_cm2": {"Ga": 3.63, "Gd": 3.63}, "method": "Learned potentials made this structure. NEP89 quenched the two films, and PET-MAD relaxed them, and then, with every mass set to 25 u, melted the middle of the stack at 5000 K, held it at 3200 K for 4.5 ps, cooled it to 1400 K in 9 ps and then to 100 K, and relaxed it. r²SCAN in VASP at 420 eV (PAW, Γ point, dipole correction) then relaxed it for up to 12 steps, towards 0.12 eV/Å. Atoms tagged 0 stayed where the potentials put them, and those tagged 2 moved as one body. A threshold shift is the vacuum step of a blank, which is the same stack with a layer of HfO₂, less this stack's. The learned potential is poor for open 4f shells, so it melted Y in place of Gd, and only the DFT relaxation tells the two apart. There Gd is trivalent, with its 4f electrons held in the core, so their levels are left out of the gap. Our DFT code has no PAW file of Eu, Gd or Yb with 4f in the core, so VASP calculated these cells. The undoped ones are our DFT code's.", "check_against_measurements": "This method missed its check: for six elements, differences between mean shifts were 0.32 V off, where 0.25 was allowed and predicting no change gives 0.44. That supports a large change's direction, and not its size. The other quantities are unchecked. No measured shift was compared for Ga. Measured with Gd alone, in other stacks: about −0.35 V from a cap of unknown dose, though +0.11 V without the gate's silicon overlayer (Caraveo-Frescas et al., Applied Physics Letters, 2012).", "limits": "There is no silicon channel, gate metal or fixed charge, and the layer was put at the interface by hand. The potentials have no explicit long-range electrostatics. PET-MAD's energies favour large dipoles more than r²SCAN's do, so it probably exaggerates differences between layers. The slab's free faces can set its gap. The melt's height is fixed by an assumed volume for each oxide, which the added thickness mostly repeats.", "note": "This is one small glass. Its step scatters from glass to glass by 0.6 to 1.2 V, depending on the layer, so only the mean of many is a prediction. A state's shares are of its weight inside VASP's PAW spheres, and another division would give other shares.", "zero_of_the_shifts": "The blank only adds HfO₂ to HfO₂, which should shift nothing, yet its vacuum step lies 0.26 ± 0.05 V from that of the stack with no layer, for an unknown cause. So the zero of these shifts is unsure by about that much, and those from the blank were mostly more negative than the measured ones. This layer's mean shift is negative from the blank and positive from the stack with no layer, so the calculation doesn't show which way it moves a threshold.", "threshold_shift_of_all_cells_V": {"mean": -0.247, "standard_error": 0.072, "cells": 127, "mean_from_the_stack_with_no_layer": 0.017}, "r2SCAN": {"vacuum_step_hafnia_less_silica_eV": -1.092, "slab_gap_eV": 3.191, "highest_filled_state_shares": {"O": 0.91, "Si": 0.0, "Hf": 0.06, "Ga": 0.0, "Gd": 0.03}, "lowest_empty_state_shares": {"O": 0.41, "Si": 0.03, "Hf": 0.19, "Ga": 0.32, "Gd": 0.06}, "threshold_shift_V": -0.137, "largest_force_left_eV_per_angstrom": 0.319, "dopants": {"Ga": {"effective_coordination_number": 4.22, "oxygen_bond_angstrom": 1.885, "share_of_its_oxygens_on_Si": 0.31, "share_of_its_oxygens_on_Hf": 0.69}, "Gd": {"effective_coordination_number": 5.42, "oxygen_bond_angstrom": 2.258, "share_of_its_oxygens_on_Si": 0.38, "share_of_its_oxygens_on_Hf": 0.75}}, "Si_O_Si_bridges": 40, "oxygens_on_one_Si": 16, "O_O_bonds": 0}, "structure_from_the_learned_potentials": {"cell_angstrom": [10.5, 10.5, 29.0], "elements": "O Si O O Si Si O O O O O Si O Si O Si O O Si O O O O Si Si O Si O Si O Si O O O Si Si O O Si O O O Si O Si O Si Si Si O O O Si Si O O O Si O O O O O O O Si O O O O O O O O O Hf Hf O O O O O O O O Hf O O O O O O O Hf O O O O O O Hf Hf O O O O Hf O Hf Hf O O O Hf Hf O O O O Hf O O O Hf O Hf O O O Hf Hf Hf O Hf O Hf O Hf Hf Hf Hf O O Hf Ga O O O Gd O Gd Ga O O Ga O Gd O Ga O O O Gd O", "tags": "10000011001001100010110110111100101010111001000100110000111000100000101021221112222212211222121221111221111112211112122111212222222222111122111111111111111111111111", "positions_angstrom": [[8.407, 9.178, 9.708], [5.124, 1.172, 6.299], [5.323, 3.706, 8.637], [8.865, 1.651, 6.002], [7.66, 2.62, 6.52], [10.136, 1.412, 6.972], [7.686, 1.055, 12.509], [3.236, 0.749, 10.497], [8.237, 4.099, 6.268], [4.528, 6.225, 8.643], [9.463, 0.535, 15.518], [8.641, 9.618, 8.129], [7.549, 8.554, 5.277], [4.253, 9.95, 16.605], [2.651, 2.896, 12.142], [0.167, 6.698, 8.663], [8.772, 8.165, 7.426], [3.753, 8.69, 9.104], [2.816, 9.976, 9.499], [9.89, 0.076, 7.85], [9.794, 4.361, 10.209], [2.192, 8.842, 12.935], [0.75, 8.021, 7.866], [9.844, 9.802, 16.55], [1.147, 9.526, 11.899], [2.434, 0.303, 8.162], [7.537, 8.072, 10.585], [8.069, 6.526, 10.743], [3.241, 4.423, 11.678], [3.368, 4.36, 10.068], [5.025, 7.752, 8.687], [9.002, 6.321, 5.458], [6.298, 1.886, 10.369], [10.246, 2.674, 8.0], [2.081, 1.665, 11.229], [6.013, 2.256, 8.834], [1.227, 0.666, 12.197], [3.163, 4.462, 7.239], [10.106, 2.855, 9.656], [2.108, 5.409, 12.203], [7.283, 8.612, 12.114], [3.552, 1.296, 5.918], [1.809, 5.321, 6.937], [10.189, 9.028, 12.249], [9.44, 5.14, 6.486], [1.423, 5.681, 8.49], [2.34, 0.419, 6.553], [9.503, 5.771, 10.985], [8.935, 7.883, 5.818], [7.305, 10.165, 7.404], [1.585, 9.322, 10.341], [9.607, 3.325, 14.423], [4.047, 4.688, 8.631], [1.264, 8.144, 6.317], [5.156, 1.198, 7.936], [0.493, 4.634, 6.217], [6.117, 7.952, 9.838], [7.608, 2.114, 11.335], [8.944, 1.977, 10.378], [9.471, 5.82, 7.964], [0.996, 1.225, 6.147], [10.416, 8.448, 5.414], [9.644, 5.469, 12.606], [2.024, 6.709, 6.071], [6.22, 2.295, 5.808], [6.49, 9.203, 6.356], [7.465, 2.416, 8.125], [5.609, 8.139, 7.211], [10.465, 6.868, 10.247], [2.268, 9.375, 6.03], [1.051, 2.343, 10.175], [5.518, 10.246, 5.621], [4.45, 5.009, 23.673], [10.311, 2.774, 17.612], [6.934, 10.257, 21.906], [8.409, 3.258, 23.292], [6.838, 8.175, 18.543], [5.565, 8.539, 20.077], [10.282, 4.937, 19.974], [1.684, 3.254, 21.907], [4.452, 8.506, 23.67], [6.931, 3.259, 21.91], [9.657, 3.266, 21.705], [4.452, 1.508, 23.67], [3.177, 8.769, 16.245], [5.819, 5.009, 22.2], [4.41, 10.26, 21.713], [4.622, 7.437, 13.928], [7.574, 4.136, 15.635], [1.684, 6.754, 21.909], [2.01, 1.502, 23.72], [9.704, 1.51, 23.659], [1.905, 3.515, 15.453], [0.571, 5.005, 22.192], [2.711, 6.536, 17.778], [7.264, 8.509, 23.721], [2.009, 5.002, 23.722], [0.324, 1.529, 20.016], [0.4, 8.513, 19.969], [5.704, 1.26, 19.982], [2.812, 4.864, 16.511], [0.574, 8.504, 22.189], [4.406, 6.76, 21.714], [3.082, 1.548, 19.854], [3.405, 0.376, 17.611], [7.258, 1.411, 16.786], [8.839, 2.639, 16.247], [7.505, 3.566, 12.085], [4.201, 10.392, 19.62], [0.574, 1.504, 22.189], [7.265, 1.507, 23.72], [3.062, 8.649, 19.304], [6.819, 6.105, 13.83], [9.539, 10.22, 19.661], [4.014, 3.512, 19.674], [2.01, 8.506, 23.72], [4.662, 5.018, 15.74], [6.933, 6.757, 21.91], [1.687, 10.255, 21.904], [8.128, 4.512, 13.646], [2.968, 5.151, 20.064], [8.317, 1.293, 19.464], [9.703, 5.01, 23.666], [9.54, 3.111, 19.518], [9.704, 8.506, 23.661], [8.41, 6.756, 23.294], [4.404, 3.263, 21.715], [9.657, 6.759, 21.705], [7.262, 5.007, 23.723], [3.155, 3.254, 23.299], [8.41, 10.256, 23.29], [5.822, 1.507, 22.198], [9.66, 10.258, 21.705], [3.157, 10.254, 23.296], [7.898, 6.444, 18.483], [2.729, 7.862, 14.487], [0.1, 6.933, 17.919], [4.051, 6.715, 19.571], [3.156, 6.754, 23.299], [5.822, 8.508, 22.198], [1.567, 8.172, 17.886], [5.511, 5.05, 20.026], [1.967, 6.136, 14.959], [9.576, 6.816, 19.548], [5.017, 5.532, 14.026], [8.326, 8.62, 19.844], [7.996, 3.504, 18.25], [0.451, 8.773, 15.976], [1.048, 4.356, 13.738], [4.613, 4.652, 12.516], [8.807, 10.088, 13.378], [6.435, 7.934, 13.617], [5.389, 6.856, 18.007], [5.067, 10.474, 15.345], [6.829, 10.261, 16.086], [7.335, 9.076, 14.737], [1.711, 1.709, 18.106], [8.349, 9.36, 17.215], [6.752, 1.989, 18.582], [2.731, 3.581, 18.039], [5.348, 3.156, 18.146], [5.578, 9.636, 17.622], [6.431, 4.95, 17.516], [0.208, 10.3, 17.908]]}, "structure_after_r2SCAN": {"cell_angstrom": [10.5, 10.5, 29.0], "elements": "O Si O O Si Si O O O O O Si O Si O Si O O Si O O O O Si Si O Si O Si O Si O O O Si Si O O Si O O O Si O Si O Si Si Si O O O Si Si O O O Si O O O O O O O Si O O O O O O O O O Hf Hf O O O O O O O O Hf O O O O O O O Hf O O O O O O Hf Hf O O O O Hf O Hf Hf O O O Hf Hf O O O O Hf O O O Hf O Hf O O O Hf Hf Hf O Hf O Hf O Hf Hf Hf Hf O O Hf Ga O O O Gd O Gd Ga O O Ga O Gd O Ga O O O Gd O", "tags": "10000011001001100010110110111100101010111001000100110000111000100000101021221112222212211222121221111221111112211112122111212222222222111122111111111111111111111111", "positions_angstrom": [[8.413, 9.155, 9.702], [5.124, 1.172, 6.299], [5.323, 3.706, 8.637], [8.865, 1.651, 6.002], [7.66, 2.62, 6.52], [10.136, 1.412, 6.972], [7.651, 1.008, 12.493], [3.273, 0.721, 10.491], [8.237, 4.099, 6.268], [4.528, 6.225, 8.643], [9.586, 0.248, 15.279], [8.641, 9.618, 8.129], [7.549, 8.554, 5.277], [4.308, 9.404, 16.193], [2.603, 2.904, 12.072], [0.167, 6.698, 8.663], [8.772, 8.165, 7.426], [3.753, 8.69, 9.104], [2.829, 9.971, 9.477], [9.89, 0.076, 7.85], [9.821, 4.308, 10.186], [2.24, 8.664, 12.748], [0.75, 8.021, 7.866], [10.002, 9.417, 16.184], [1.173, 9.439, 11.82], [2.434, 0.303, 8.162], [7.549, 8.014, 10.537], [8.095, 6.471, 10.674], [3.343, 4.388, 11.64], [3.296, 4.365, 10.032], [5.025, 7.752, 8.687], [9.002, 6.321, 5.458], [6.288, 1.836, 10.353], [10.246, 2.674, 8.0], [2.086, 1.596, 11.208], [6.013, 2.256, 8.834], [1.277, 0.574, 12.191], [3.163, 4.462, 7.239], [10.105, 2.798, 9.649], [2.43, 5.479, 12.407], [7.236, 8.514, 12.057], [3.552, 1.296, 5.918], [1.809, 5.321, 6.937], [10.216, 8.91, 12.101], [9.44, 5.14, 6.486], [1.423, 5.681, 8.49], [2.34, 0.419, 6.553], [9.523, 5.72, 10.956], [8.935, 7.883, 5.818], [7.305, 10.165, 7.404], [1.558, 9.34, 10.246], [9.67, 3.07, 14.198], [4.047, 4.688, 8.631], [1.264, 8.144, 6.317], [5.156, 1.198, 7.936], [0.493, 4.634, 6.217], [6.133, 7.918, 9.806], [7.606, 2.051, 11.303], [8.945, 1.899, 10.348], [9.471, 5.82, 7.964], [0.996, 1.225, 6.147], [10.416, 8.448, 5.414], [9.723, 5.408, 12.556], [2.024, 6.709, 6.071], [6.22, 2.295, 5.808], [6.49, 9.203, 6.356], [7.465, 2.416, 8.125], [5.609, 8.139, 7.211], [10.494, 6.828, 10.25], [2.268, 9.375, 6.03], [1.036, 2.249, 10.169], [5.518, 10.246, 5.621], [4.635, 4.578, 23.256], [10.398, 2.392, 17.234], [7.12, 9.826, 21.488], [8.595, 2.827, 22.875], [7.021, 7.787, 18.182], [5.741, 8.114, 19.696], [10.437, 4.516, 19.549], [1.87, 2.823, 21.49], [4.638, 8.075, 23.253], [7.117, 2.828, 21.493], [9.842, 2.835, 21.288], [4.638, 1.076, 23.253], [3.201, 8.236, 15.882], [6.005, 4.578, 21.783], [4.595, 9.829, 21.296], [4.572, 7.11, 13.706], [7.626, 3.804, 15.392], [1.87, 6.323, 21.492], [2.195, 1.071, 23.303], [9.89, 1.079, 23.242], [2.007, 3.046, 15.298], [0.756, 4.574, 21.775], [2.839, 6.138, 17.585], [7.449, 8.078, 23.304], [2.194, 4.571, 23.305], [0.471, 1.091, 19.595], [0.578, 8.081, 19.558], [5.869, 0.798, 19.616], [2.864, 4.523, 16.296], [0.76, 8.073, 21.772], [4.591, 6.329, 21.297], [3.236, 1.128, 19.405], [3.51, -0.116, 17.184], [7.285, 1.072, 16.419], [8.898, 2.285, 15.949], [7.578, 3.535, 11.973], [4.331, 9.991, 19.22], [0.76, 1.073, 21.772], [7.45, 1.076, 23.303], [3.222, 8.262, 18.987], [6.887, 5.928, 13.732], [9.695, 9.786, 19.23], [4.112, 3.105, 19.33], [2.195, 8.075, 23.303], [4.688, 4.668, 15.506], [7.119, 6.326, 21.493], [1.872, 9.824, 21.487], [8.23, 4.39, 13.551], [3.158, 4.762, 19.796], [8.477, 0.851, 19.05], [9.888, 4.579, 23.249], [9.698, 2.671, 19.148], [9.89, 8.075, 23.244], [8.596, 6.325, 22.876], [4.59, 2.832, 21.298], [9.843, 6.328, 21.288], [7.448, 4.576, 23.306], [3.34, 2.822, 22.882], [8.596, 9.825, 22.873], [6.007, 1.076, 21.781], [9.846, 9.827, 21.288], [3.342, 9.823, 22.879], [8.05, 6.061, 18.106], [2.595, 7.366, 14.122], [0.222, 6.589, 17.499], [4.218, 6.331, 19.222], [3.342, 6.323, 22.882], [6.008, 8.077, 21.781], [1.714, 7.796, 17.61], [5.674, 4.642, 19.596], [1.83, 5.724, 14.953], [9.73, 6.389, 19.144], [5.115, 5.259, 13.838], [8.502, 8.181, 19.504], [8.107, 3.092, 17.958], [0.51, 8.402, 15.434], [1.131, 3.987, 13.631], [4.813, 4.377, 12.293], [8.778, 9.907, 13.222], [6.362, 7.745, 13.526], [5.526, 6.529, 17.637], [5.112, 9.903, 14.909], [6.84, 9.93, 15.812], [7.497, 8.68, 14.639], [1.87, 1.354, 17.565], [8.572, 9.046, 17.01], [6.868, 1.594, 18.251], [2.776, 3.264, 17.806], [5.411, 2.707, 17.809], [5.675, 9.195, 17.232], [6.502, 4.569, 17.249], [0.458, 9.821, 17.51]]}, "run_times": ["melt and quench of 2 cells with the learned potential PET-MAD, 64 runs (164 atoms): 2,057 to 6,006 s each on 4 vCPUs (AMD EPYC, Intel Xeon).", "r²SCAN relaxation in VASP, 128 runs (164 atoms): 803 to 10,857 s each on 16 vCPUs (AMD EPYC, Intel Xeon).", "HSE06 single point in VASP, 4 runs (164 atoms): 1,574 to 2,315 s each on 16 vCPUs (AMD EPYC, Intel Xeon)."]}